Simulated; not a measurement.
{"material": "amorphous Si₀.₈Mg₀.₂O₁.₈ on GaN", "family": "amorphous insulators on GaN and silicon carbide", "design": {"channel": "GaN", "host": "Si", "guest": "Mg", "share": 0.2, "nitrogen": 0}, "what": "one cell of amorphous Si₀.₈Mg₀.₂O₁.₈", "formula": "Mg8O72Si32", "method": "Quenched from the melt with the learned potential PET-MAD, which also gave the vibrations, and relaxed with its cell in r²SCAN (our DFT code). The gap with vibrations is from one snapshot, so its difference from the gap at rest is noisy. A gap is at Γ. It passes over one filled level for every 20 anions, and up to as many empty ones that are spread over fewer than ten atoms. The optical permittivity is from r²SCAN in VASP.", "check_against_measurements": {"summary": "Barriers for holes were compared with 18 photoemission values from three groups, mostly of simple oxides on GaN. A change of insulator within one group's values was 0.63 eV off, against 1.03 eV for predicting no change, but among the metal oxides alone it was hardly better than predicting no change. Barriers for electrons failed the same check (1.6 eV off, no better than no change), and oxynitrides, the interface's own dipole and the other properties are unchecked.", "properties": {"barrier for holes": {"bar": "missed, with an error in a change of 0.63 eV, where 0.5 was allowed and predicting no change gives 1.03", "least_change_taken_as_resolved": "0.65 eV"}}, "failed": {"barrier for electrons": "an error in a change of 1.63 eV, against a bar of 0.50 and 1.60 for predicting no change"}}, "known_limit": "Against 12 measured cases on GaN and SiC, ten of this method's conduction edges were within about 0.8 eV, as often high as low. MgO's was about 3 eV too low, and that of an oxide of Al and Ti 1.5 eV too high. So a change in the barrier for electrons between insulators was no better than predicting none.", "caveats": ["By our own rule, a cell is partly crystallised if its cations' strongest Bragg peak is over half a perfect crystal's. Glassy ones have 0.15 to 0.4 of it, and some lie between.", "The hybrid's gaps of these glasses can miss those of real films by about 2 eV either way. Silica's is 9.9 eV against a measured 8.9 (Afanas'ev and Stesmans, 2000), and MgO's barriers on GaN are 2.3 eV for holes and 0.1 for electrons, against a measured 1.2 and 2.8 (Supardan and colleagues, 2019)."], "quench_ps": 14.1, "partly_crystallised": false, "density_g_cm3": 2.315, "optical_permittivity_zz": 2.18, "gap_ev": {"r2scan": 5.131, "hse06": 6.227, "dielectric_dependent_pbe0": 9.114, "dielectric_dependent_pbe0_with_vibrations": 8.758}, "cations": {"Mg": {"anions_around": 4.625, "median_bond_angstrom": 2.004}, "Si": {"anions_around": 4.0, "median_bond_angstrom": 1.625}}, "largest_force_left_ev_angstrom": 0.044, "structure_from_learned_potential": {"lattice_angstrom": [[11.701, 0.0, 0.0], [0.0, 11.701, 0.0], [0.0, 0.0, 11.701]], "sites_fractional": [["O", 0.0923, 0.128, 0.8489], ["O", 0.4239, 0.4787, 0.1977], ["O", 0.4333, 0.2333, 0.0442], ["Si", 0.7218, 0.6872, 0.3997], ["O", 0.3672, 0.6059, 0.392], ["Si", 0.0176, 0.243, 0.8611], ["Si", 0.5157, 0.3988, 0.2679], ["O", 0.7998, 0.1344, 0.62], ["Si", 0.2396, 0.1123, 0.3453], ["O", 0.8087, 0.6436, 0.4978], ["O", 0.1564, 0.3584, 0.5466], ["O", 0.7277, 0.3171, 0.0467], ["O", 0.9086, 0.1521, 0.24], ["O", 0.5052, 0.4495, 0.9973], ["O", 0.2288, 0.4983, 0.7955], ["Si", 0.1507, 0.8746, 0.3944], ["Si", 0.4254, 0.2129, 0.7409], ["Si", 0.6308, 0.7496, 0.0474], ["O", 0.3084, 0.8584, 0.1624], ["Si", 0.9497, 0.2883, 0.2681], ["O", 0.2541, 0.973, 0.3759], ["Mg", 0.5939, 0.8548, 0.7843], ["Si", 0.443, 0.1723, 0.1679], ["Si", 0.2373, 0.623, 0.3457], ["O", 0.9779, 0.7425, 0.6161], ["O", 0.8646, 0.5711, 0.7029], ["O", 0.953, 0.2564, 0.7383], ["O", 0.2008, 0.7446, 0.3986], ["Si", 0.4181, 0.3453, 0.9656], ["O", 0.5218, 0.9247, 0.3553], ["O", 0.2798, 0.1892, 0.4536], ["O", 0.4728, 0.5443, 0.5875], ["Mg", 0.6372, 0.0972, 0.8033], ["O", 0.7725, 0.6391, 0.2791], ["O", 0.8165, 0.3379, 0.2661], ["O", 0.6339, 0.4401, 0.2102], ["Si", 0.6126, 0.0053, 0.0644], ["O", 0.7262, 0.0328, 0.3181], ["Mg", 0.4003, 0.9434, 0.2601], ["O", 0.8076, 0.428, 0.8661], ["O", 0.7809, 0.3641, 0.651], ["Mg", 0.0149, 0.4989, 0.117], ["O", 0.4445, 0.5962, 0.7877], ["O", 0.582, 0.7525, 0.9209], ["O", 0.5912, 0.7347, 0.67], ["Si", 0.4843, 0.5588, 0.449], ["Si", 0.9859, 0.8812, 0.5998], ["Si", 0.7526, 0.394, 0.1605], ["Mg", 0.0373, 0.0353, 0.2087], ["O", 0.6452, 0.5194, 0.7317], ["O", 0.506, 0.0523, 0.1451], ["O", 0.7474, 0.2228, 0.8242], ["Si", 0.3338, 0.9768, 0.8345], ["O", 0.8868, 0.95, 0.1706], ["Si", 0.8289, 0.6369, 0.155], ["Si", 0.5468, 0.6118, 0.6961], ["O", 0.3632, 0.6211, 0.027], ["O", 0.4222, 0.8766, 0.8059], ["O", 0.6539, 0.993, 0.5208], ["O", 0.2203, 0.6267, 0.2052], ["O", 0.7194, 0.8218, 0.3893], ["O", 0.0586, 0.8862, 0.2974], ["O", 0.2879, 0.3826, 0.9857], ["O", 0.4376, 0.3256, 0.8292], ["Si", 0.7977, 0.3042, 0.9294], ["Mg", 0.9953, 0.8284, 0.1562], ["O", 0.7647, 0.7132, 0.0604], ["O", 0.6197, 0.8728, 0.1089], ["O", 0.5031, 0.2635, 0.2516], ["O", 0.9644, 0.6633, 0.1511], ["O", 0.8308, 0.5015, 0.1134], ["Si", 0.4701, 0.5494, 0.0871], ["O", 0.862, 0.9245, 0.5583], ["Mg", 0.4173, 0.7253, 0.8835], ["O", 0.094, 0.9039, 0.5172], ["Si", 0.0746, 0.4329, 0.4603], ["O", 0.0865, 0.3562, 0.896], ["O", 0.1968, 0.7584, 0.0044], ["Si", 0.9145, 0.6229, 0.5842], ["O", 0.3342, 0.2799, 0.6526], ["O", 0.1455, 0.5417, 0.0119], ["O", 0.0109, 0.9673, 0.7076], ["O", 0.5039, 0.4297, 0.4003], ["Si", 0.8211, 0.2418, 0.6987], ["O", 0.5888, 0.0144, 0.9322], ["O", 0.7222, 0.0828, 0.1028], ["Si", 0.2255, 0.2403, 0.5699], ["O", 0.5949, 0.6339, 0.4182], ["Si", 0.1893, 0.4457, 0.9111], ["O", 0.1515, 0.1429, 0.6342], ["O", 0.3358, 0.1219, 0.2411], ["O", 0.1025, 0.9415, 0.0835], ["O", 0.1585, 0.5135, 0.3811], ["O", 0.1192, 0.1443, 0.2978], ["Si", 0.2264, 0.8899, 0.0595], ["Si", 0.7735, 0.4744, 0.7374], ["Si", 0.8076, 0.0526, 0.2096], ["Si", 0.1184, 0.0504, 0.7344], ["O", 0.3669, 0.111, 0.8128], ["Mg", 0.366, 0.4632, 0.7182], ["O", 0.5615, 0.6472, 0.1157], ["O", 0.2212, 0.9622, 0.7549], ["O", 0.2957, 0.9658, 0.9667], ["O", 0.9979, 0.3394, 0.3916], ["O", 0.9983, 0.5255, 0.5302], ["Si", 0.6484, 0.9424, 0.3921], ["Si", 0.7571, 0.9998, 0.6094], ["O", 0.9176, 0.2411, 0.9579], ["O", 0.0204, 0.3481, 0.1694], ["Si", 0.2305, 0.6422, 0.069], ["O", 0.7101, 0.9649, 0.7337], ["O", 0.5445, 0.1767, 0.6947]]}, "structure_after_r2scan": {"lattice_angstrom": [[12.03, -0.122, 0.125], [-0.122, 11.421, 0.06], [0.125, 0.06, 11.726]], "sites_fractional": [["O", 0.0713, 0.1166, 0.849], ["O", 0.4298, 0.4924, 0.2046], ["O", 0.4229, 0.2263, 0.0488], ["Si", 0.7169, 0.6784, 0.3987], ["O", 0.3622, 0.5997, 0.4115], ["Si", 0.0097, 0.2403, 0.8635], ["Si", 0.5181, 0.4088, 0.2696], ["O", 0.8067, 0.1502, 0.6144], ["Si", 0.2503, 0.1083, 0.3519], ["O", 0.805, 0.6128, 0.4798], ["O", 0.1411, 0.3414, 0.5523], ["O", 0.7208, 0.3192, 0.0479], ["O", 0.9203, 0.1495, 0.2415], ["O", 0.4895, 0.4509, 0.9998], ["O", 0.2278, 0.5029, 0.812], ["Si", 0.1536, 0.8711, 0.3879], ["Si", 0.4095, 0.2119, 0.7485], ["Si", 0.6315, 0.7582, 0.0289], ["O", 0.3323, 0.8629, 0.1632], ["Si", 0.9415, 0.2915, 0.2686], ["O", 0.2622, 0.9653, 0.3825], ["Mg", 0.5939, 0.8548, 0.7514], ["Si", 0.4508, 0.1724, 0.1725], ["Si", 0.2373, 0.6138, 0.3622], ["O", 0.9646, 0.7395, 0.5882], ["O", 0.8472, 0.5873, 0.7002], ["O", 0.9516, 0.2669, 0.7415], ["O", 0.1982, 0.739, 0.4082], ["Si", 0.4048, 0.3422, 0.9732], ["O", 0.542, 0.9135, 0.3518], ["O", 0.2825, 0.1837, 0.4638], ["O", 0.4733, 0.5341, 0.596], ["Mg", 0.6284, 0.1067, 0.7963], ["O", 0.7576, 0.66, 0.2662], ["O", 0.8097, 0.331, 0.2633], ["O", 0.6369, 0.4505, 0.216], ["Si", 0.6254, 0.0183, 0.0651], ["O", 0.7532, 0.0011, 0.3016], ["Mg", 0.4146, 0.9401, 0.2737], ["O", 0.8039, 0.4359, 0.8695], ["O", 0.7809, 0.3758, 0.6537], ["Mg", 0.9978, 0.5071, 0.1118], ["O", 0.4428, 0.6089, 0.7905], ["O", 0.584, 0.7727, 0.9038], ["O", 0.5995, 0.7247, 0.653], ["Si", 0.4806, 0.5533, 0.4573], ["Si", 0.9799, 0.8811, 0.5867], ["Si", 0.7472, 0.3951, 0.1625], ["Mg", 0.0595, 0.0452, 0.1996], ["O", 0.6361, 0.5153, 0.7473], ["O", 0.5269, 0.0606, 0.1557], ["O", 0.7471, 0.227, 0.8222], ["Si", 0.3347, 0.9642, 0.8215], ["O", 0.9191, 0.9559, 0.145], ["Si", 0.8199, 0.6482, 0.1451], ["Si", 0.5455, 0.6078, 0.6993], ["O", 0.3507, 0.6265, 0.0325], ["O", 0.4315, 0.8886, 0.7663], ["O", 0.6682, 0.0164, 0.503], ["O", 0.2274, 0.6116, 0.2227], ["O", 0.7237, 0.814, 0.4229], ["O", 0.0831, 0.8813, 0.2766], ["O", 0.2787, 0.3773, 0.9997], ["O", 0.4205, 0.326, 0.836], ["Si", 0.7925, 0.3069, 0.931], ["Mg", 0.0244, 0.8295, 0.1317], ["O", 0.7576, 0.7104, 0.0409], ["O", 0.6297, 0.8793, 0.0976], ["O", 0.5086, 0.2723, 0.2453], ["O", 0.9523, 0.6738, 0.1402], ["O", 0.8254, 0.5056, 0.1155], ["Si", 0.4602, 0.5581, 0.0843], ["O", 0.8642, 0.9395, 0.5556], ["Mg", 0.4205, 0.7486, 0.8817], ["O", 0.0816, 0.9105, 0.499], ["Si", 0.0652, 0.4214, 0.4691], ["O", 0.0876, 0.3474, 0.9026], ["O", 0.1724, 0.7592, 0.0545], ["Si", 0.902, 0.6138, 0.5742], ["O", 0.3193, 0.2774, 0.6626], ["O", 0.1412, 0.5384, 0.025], ["O", 0.0125, 0.9454, 0.7058], ["O", 0.498, 0.4243, 0.4038], ["Si", 0.8245, 0.2533, 0.7005], ["O", 0.5909, 0.0455, 0.9396], ["O", 0.7429, 0.0827, 0.0988], ["Si", 0.2197, 0.2314, 0.5768], ["O", 0.5898, 0.6277, 0.4163], ["Si", 0.1853, 0.4419, 0.9246], ["O", 0.1493, 0.1271, 0.6398], ["O", 0.353, 0.116, 0.2547], ["O", 0.1482, 0.9769, 0.0737], ["O", 0.1551, 0.5057, 0.3996], ["O", 0.1377, 0.1438, 0.3005], ["Si", 0.2472, 0.8882, 0.0665], ["Si", 0.7648, 0.4831, 0.7435], ["Si", 0.8305, 0.044, 0.1962], ["Si", 0.1109, 0.0356, 0.741], ["O", 0.3513, 0.1063, 0.8242], ["Mg", 0.3594, 0.4702, 0.7302], ["O", 0.5533, 0.6577, 0.0948], ["O", 0.212, 0.95, 0.7685], ["O", 0.3229, 0.8935, 0.9459], ["O", 0.988, 0.3344, 0.3935], ["O", 0.9883, 0.5109, 0.5416], ["Si", 0.6642, 0.936, 0.3892], ["Si", 0.7602, 0.0155, 0.5992], ["O", 0.9087, 0.2442, 0.9586], ["O", 0.0124, 0.3574, 0.1721], ["Si", 0.2249, 0.635, 0.0885], ["O", 0.7029, 0.9778, 0.7196], ["O", 0.5254, 0.1798, 0.6987]]}, "run_times": ["r²SCAN and HSE06 on the channel's crystal in our DFT code (4 atoms): 11 s on 16 vCPUs (Intel Xeon).", "melt, quench and vibrations of the glass with PET-MAD, 6 runs (112 atoms): 4,597 to 8,632 s each on 4 vCPUs (AMD EPYC).", "r²SCAN relaxation of the glass in our DFT code, 6 runs (112 atoms): 106 to 1,488 s each on 16 vCPUs (AMD EPYC, Intel Xeon).", "levels of the glass in our DFT code, once with HSE06 and twice with dielectric-dependent PBE0, 6 runs (112 atoms): 199 to 477 s each on 16 vCPUs (AMD EPYC, Intel Xeon).", "melt and quench of the insulator on the channel with PET-MAD, 10 runs (303 atoms): 813 to 2,478 s each on 16 vCPUs (AMD EPYC, Intel Xeon).", "r²SCAN relaxation of the stack in our DFT code, 10 runs (393 atoms): 374 to 812 s each on 16 vCPUs (AMD EPYC, Intel Xeon)."]}